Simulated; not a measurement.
{"formula": "Li3YS3", "space_group": "R-3", "property": "band gap", "method": {"name": "HSE06, without phonons or spin–orbit coupling, but for the values that name the coupling", "program": "dft", "known_error": "In our tests on 150 semiconductors to which it gave 1 to 4 eV, HSE06 missed the measured gap by 0.3 eV on average, and was up to about 1 eV too narrow in ionic ones."}, "notes": ["HSE06's band edges were sought on its k-mesh, at points where the ground state's bands lie at or near their edges, and where its own levels pointed to a narrower gap. So a place that symmetry doesn't fix is usually taken from those bands, and is only rough.", "Coordinates of k are in the reciprocal axes of the conventional cell."], "values": {"band_gap_eV": 3.98, "gap_type": "indirect", "valence_top_at": "Γ", "conduction_bottom_at": "zone-boundary point k = (0.5, 0, 0.5)", "least_direct_gap_eV": 4.32, "least_direct_gap_at": "near k = (0, 0.44, 0.06)", "band_gap_with_spin_orbit_eV": 3.97}, "structure": {"cell": {"a": 6.966, "c": 19.305}, "sites": [["Li", "18f", 0.0102, 0.3044, 0.1215], ["Y", "6c", 0, 0, 0.3336], ["S", "18f", 0.0042, 0.3658, 0.9164]], "relaxed_in": "r²SCAN", "starting_structure": "a calculated one from the Alexandria database"}, "ground_state": {"method": "r²SCAN", "program": "dft", "energy_above_hull_meV_per_atom": 20, "band_gap_eV": 3.39, "magnetic_order": "none"}, "notes_on_the_results": {"notes": ["The gap with spin–orbit coupling is HSE06's, less the 0.01 eV that the coupling takes from the gap in r²SCAN on this structure."]}, "run_times": {"this_property": ["HSE06 single point with band energies (14 atoms, 25 k-points, bands at 4 k-points): 19 s on 16 vCPUs (AMD EPYC).", "r²SCAN+SOC single point with band energies (14 atoms, 50 k-points, with a search for the band edges over many further k-points): 6 s on 16 vCPUs (AMD EPYC).", "Together these used 6.7 vCPU-minutes.", "Of these, the runs added for a study of the band edges with spin–orbit coupling (methods run: r²SCAN+SOC) used 96 vCPU-seconds.", "A calculation may also rest on runs that weren't added for it."]}}